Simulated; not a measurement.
{"step": "H2O* → OH* + H*", "face": "NbSi₂(10-12)", "about": "Part of a network of reactions for the thermal atomic layer deposition of NbSi2 on itself. The slab was cut from the crystal at rev-vdW-DF2's lattice (a = 4.810, c = 6.607 Å), and is 7.6 Å thick, with its lowest 52% of atoms held and Si outermost. In rev-vdW-DF2 it had the lowest surface energy, by only 1 to 3%, of 24 endings of 6 low-index faces that aren't polar, each in its smallest cell, at chemical potentials midway between those of the film's equilibria with its two neighbouring solids. In rev-vdW-DF2's tests of this slab with Cl, CO and an adatom, a finer k-mesh than the energies' moved an energy of adsorption by up to 0.006 eV (0.5%), a wider cell (where the site was the same) by 0.01 eV (1.0%), and more held layers by 0.03 eV (2.5%), where the percentages are of those energies' mean size.", "method": "Plane-wave PAW DFT in our DFT code. rev-vdW-DF2 made the structures and vibrations, from starts that learned potentials proposed, and r²SCAN+rVV10, optB88-vdW and RPBE are single points on those structures. optB88-vdW is close kin to rev-vdW-DF2, so their agreement shows little, and RPBE has no dispersion, so it binds large fragments too weakly. A star marks what is adsorbed. Each fragment is alone in its cell on a clean face, where a film that grows is crowded and rough. Energies are electronic, with no zero-point energy unless they say so. The slab is Nb27Si60, with its lowest 45 atoms held, in a cell of 1.53 nm² by 22.5 Å, with a dipole correction. Its k-mesh is 2×2 shifted for structures and 3×3 shifted for energies, which are extrapolated from a Gaussian smearing of 0.2 eV. Each energy had a search for lower electronic states. rev-vdW-DF2's also tested for a magnet, and the other methods have spin only where it found one. Wavenumbers are with the slab held still, so by the reduced mass the stretch of a bond to one of its atoms is too low, by up to about half where that atom is much the lighter. Reactants and products are each at their lowest found, and apart, from runs that aren't among those timed here. Free molecules and solids were relaxed in rev-vdW-DF2 too, in cells and meshes of their own, and each method has one cutoff for them and the slab. Atoms count as bonded within 1.22 times the sum of their covalent radii plus 0.1 Å, and hollows of different stacking aren't told apart.", "search": "The learned potential PET-MAD began 18 scans and 40 guesses with the bonds half made, and refined the lowest, which it also tried at 24 other places. Another learned potential climbed from 32 copies of the lowest tops. DFT tried 3 of the lowest paths, and a lower one may exist. Moves between sites and conformers are taken to be faster than the step. One calculator jumped between all these structures, which is the likely cause of any warning on its trajectory's energy.", "known_errors": ["Against 15 barriers of small molecules on Ru, Rh, Ir and NiAl, derived from measurements (three are those of functionals that match molecular beams, one of them RPBE), the mean absolute error was 0.41 eV (46% of the mean size) in rev-vdW-DF2, 0.50 (55%) in r²SCAN+rVV10, 0.35 (39%) in optB88-vdW and 0.16 (18%) in RPBE. On average rev-vdW-DF2 put the 7 from the gas 0.56 eV (77%) too low, the 5 splittings on the surface 0.29 eV (31%) too low and the 3 recombinations 0.28 eV (22%) too high. In rev-vdW-DF2, 29 differences between them of over 0.2 eV (0.87 on average) were 58% off, and 86% had the right sign. So rev-vdW-DF2 missed our pass mark (0.2 eV and 25%, with differences under 50% off and 85% right in sign). RPBE met it. Trends between faces are barely tested. No measured case had a halogen, a precursor or a large ligand, or was on Mo or a silicide.", "A random 162 steps were searched again on PET-MAD alone, about three times as hard and from another seed. In rev-vdW-DF2 its top was over 0.1 eV lower (about 14% of a typical barrier) in 24, and that much higher in 11. Only 10 of the lower ones were converged saddles that lead to the products, and those were at most 0.5 eV lower.", "As a test of the program alone, VASP made r²SCAN+rVV10 single points on the same structures for 1099 steps of smaller fragments without spin. Its barriers differed from our DFT code's by a mean 0.004 eV (0.6% of their mean size), and by at most 0.03."], "outcome": "The top is a saddle that was converged on DFT's forces, with a negative curvature along its mode. DFT relaxations from its two sides gave the structures before and after it. Those could stop at 0.05 eV/Å, so either may be a shelf and no true minimum.", "top_above_the_reactants_eV": {"rev-vdW-DF2": 0.6, "r²SCAN+rVV10": 0.62, "optB88-vdW": 0.65, "RPBE": 0.82, "range": "0.22 eV, 33% of their mean size (0.05 eV without RPBE)"}, "top_above_the_free_molecule_eV": {"rev-vdW-DF2": 0.13, "r²SCAN+rVV10": 0.07, "optB88-vdW": 0.18, "RPBE": 0.71, "range": "0.64 eV, 235% of their mean size (0.11 eV without RPBE)", "signs": "agree"}, "reaction_energy_eV": {"rev-vdW-DF2": -1.24, "r²SCAN+rVV10": -1.37, "optB88-vdW": -1.25, "RPBE": -1.04, "range": "0.33 eV, 27% of their mean size (0.13 eV without RPBE)", "signs": "agree"}, "rates": {"about": "By transition-state theory, at kT/h over the highest in free energy of the top and the two sides, with no tunnelling, diffusion or count of equivalent paths. Where two fragments meet, a constant is per site, and is to be multiplied by both coverages. The adsorbate's atoms vibrate harmonically on a rigid slab, with imaginary modes and those under 50 cm⁻¹ raised to that, which understates the entropy of what is loosely bound.", "°C": [200, 300, 400], "forward": {"rev-vdW-DF2_zero_point_change_to_the_top_eV": -0.18, "rev-vdW-DF2_prefactor_over_the_top_at_300_°C_per_s": "4.3e+11", "log10_rate_constant_per_s": {"rev-vdW-DF2": [7.1, 7.9, 8.5], "r²SCAN+rVV10": [6.9, 7.7, 8.3], "optB88-vdW": [6.6, 7.5, 8.1], "RPBE": [4.9, 6.0, 6.9], "range": [2.2, 1.9, 1.6], "range_without_RPBE": [0.5, 0.4, 0.4]}}, "backward": {"rev-vdW-DF2_zero_point_change_to_the_top_eV": -0.09, "rev-vdW-DF2_prefactor_over_the_top_at_300_°C_per_s": "1.3e+13", "log10_rate_constant_per_s": {"rev-vdW-DF2": [-5.6, -2.3, 0.1], "r²SCAN+rVV10": [-7.2, -3.6, -1.1], "optB88-vdW": [-6.3, -2.9, -0.4], "RPBE": [-5.8, -2.4, -0.1], "range": [1.6, 1.3, 1.2], "range_without_RPBE": [1.6, 1.3, 1.2]}}, "from_the_gas": {"about": "Of an ideal gas that is trapped at every collision, and then either leaves or takes this step, on 15 sites a nm².", "collisions_per_site_and_s_at_10_Pa": [19000.0, 17000.0, 16000.0], "log10_chance_per_collision": {"rev-vdW-DF2": [-3.5, -3.4, -3.3], "r²SCAN+rVV10": [-2.8, -2.8, -2.7], "optB88-vdW": [-4.0, -3.8, -3.6], "RPBE": [-9.6, -8.5, -7.6], "range": [6.8, 5.7, 4.9], "range_without_RPBE": [1.2, 1.0, 0.9]}}}, "in_rev-vdW-DF2": {"apart": {"H2O*": "O to 1 Nb", "H*": "H to 1 Nb and 1 Si", "OH*": "O to 1 Nb and 1 Si"}, "along_the_path": {"before": {"eV_against_the_top_on_the_structures_mesh": -0.56, "parting_O1–H2_Å": 0.98, "bonded": "O to 1 Nb"}, "top": {"eV_against_the_top_on_the_structures_mesh": 0.0, "parting_O1–H2_Å": 1.24, "bonded": "O to 1 Nb and 1 Si"}, "after": {"eV_against_the_top_on_the_structures_mesh": -1.37, "parting_O1–H2_Å": 2.89, "bonded": "O to 1 Nb and 1 Si; H to 1 Nb and 1 Si"}}, "at_the_top": {"bonds_to_the_slab_Å": {"O1–Si(s)": [1.94], "O1–Nb(s)": [2.45]}, "own_bonds_Å": {"O1–H2": 1.24, "O1–H3": 0.98}, "bader_charge_e": -0.43, "bader_charges_e": {"O1": -1.27, "H2": 0.26, "H3": 0.58}, "work_function_eV": {"clean": 4.98, "with_it": 4.6}, "d_band_centre_of_the_bonded_atoms_when_clean_eV": 0.61, "largest_move_of_a_slab_atom_Å": 0.19, "wavenumbers_cm-1": "1217i 185 252 404 513 562 728 1196 3499", "structure_Å": "O1 0.00 0.00 0.65; H2 -1.10 0.44 0.30; H3 0.15 -0.15 1.61; Nb(s) 0.27 -1.59 -1.20; Si(s) 1.19 0.99 -0.51"}}, "notes": ["No barrier was sought between the gas and its adsorbed state."], "run_times": ["a search for a fragment's poses with the learned potential PET-MAD (90 atoms): 194 s on 16 vCPUs (Intel Xeon).", "a search for a step's saddles with the learned potential PET-MAD (90 atoms): 767 s on 16 vCPUs (AMD EPYC).", "rev-vdW-DF2 search for a saddle and its ends in our DFT code, with the learned potential PET-MAD choosing the steps, 2 runs (90 atoms): 1,022 to 2,277 s each on 16 vCPUs (AMD EPYC, Intel Xeon).", "rev-vdW-DF2 relaxation of a slab in our DFT code (87 atoms): 33 s on 16 vCPUs (AMD EPYC).", "rev-vdW-DF2 single point on a slab in our DFT code, with a search for lower electronic states, 3 runs (87 to 90 atoms): 16 to 189 s each on 16 vCPUs (AMD EPYC).", "r²SCAN+rVV10 single point on a slab in our DFT code, with a search for lower electronic states, 2 runs (87 to 90 atoms): 111 to 126 s each on 16 vCPUs (AMD EPYC).", "optB88-vdW single point on a slab in our DFT code, with a search for lower electronic states, 2 runs (87 to 90 atoms): 36 to 94 s each on 16 vCPUs (AMD EPYC, Intel Xeon).", "RPBE single point on a slab in our DFT code, with a search for lower electronic states, 2 runs (87 to 90 atoms): 31 to 41 s each on 16 vCPUs (AMD EPYC).", "searches for saddles and their ends with a learned potential, and not DFT (90 atoms): 13 s on one shared H100.", "rev-vdW-DF2 force constants of an adsorbate by finite differences in our DFT code (90 atoms): 225 s on 16 vCPUs (AMD EPYC)."]}